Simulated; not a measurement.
{"formula": "HfZrCN", "space_group": "R3m", "property": "electric field gradients and quadrupole couplings", "method": {"name": "r²SCAN", "program": "dft", "known_error": "In our tests on 74 crystals, 83 quadrupole couplings of various elements lay typically 10% from the measured ones, and within 25% four times in five, though small ones can be far off."}, "notes": ["The gradients are for atoms at rest. Vzz is the tensor's principal value of largest size. A coupling is the size of eQVzz/h, for the isotope's tabulated quadrupole moment Q (Stone, IAEA, INDC(NDS)-0833, 2021).", "Spin–orbit coupling is left out, which can move the gradients at and beside Hf. In our tests it moved some heavy elements' by next to nothing, and Bi's in Bi₂Se₃ by over half."], "caution": "Some of these results are doubtful; see the notes after them.", "values": {"sites": {"Hf": {"Vzz_1e21_V_per_m2": 2.04, "asymmetry": 0.0, "isotope": "177Hf", "quadrupole_coupling_size_MHz": 166, "highest_NQR_line_MHz": 35.7}, "Zr": {"Vzz_1e21_V_per_m2": -0.02}, "C": {"Vzz_1e21_V_per_m2": 0.15, "asymmetry": 0.0}, "N": {"Vzz_1e21_V_per_m2": -0.45, "asymmetry": 0.0, "Vzz_axis": "along c", "isotope": "14N", "quadrupole_coupling_size_MHz": 0.22, "highest_NQR_line_MHz": 0.165}}}, "structure": {"cell": {"a": 3.264, "c": 16.015}, "sites": [["Hf", "3a", 0, 0, 0], ["Zr", "3a", 0, 0, 0.4977], ["C", "3a", 0, 0, 0.7473], ["N", "3a", 0, 0, 0.2506]], "relaxed_in": "r²SCAN", "starting_structure": "a calculated one from the Materials Project"}, "ground_state": {"method": "r²SCAN", "program": "dft", "energy_above_hull_meV_per_atom": 8, "magnetic_order": "none"}, "notes_on_the_results": {"notes": ["By Löwdin's projections, N's p orbital along the axis of Vzz holds 1.43 electrons, and the two across it 1.42 each on average. These counts move charge from anions to cations, so they compare only between sites with like neighbours, and to about 0.03 electron. In our tests an imbalance of under 0.2 electron followed the gradient poorly.", "At Hf, Zr and C, a coarser mesh of k-points may change the gradient by up to a quarter, or by 0.04 × 10²¹ V/m² where it is small.", "At Zr the asymmetry comes out as 0.00, and 91Zr's coupling and highest NQR line as 0.07 and 0.021 MHz. Only Vzz is given as a value, and it shows only that the gradient is near zero, since in a metal so small a one may be mostly the k-mesh's noise."]}, "run_times": {"this_property": ["r²SCAN single point with electric field gradients (4 atoms, 19,652 k-points): 35 s on 16 vCPUs (AMD EPYC).", "r²SCAN single point with electric field gradients (4 atoms, 8,788 k-points): 48 s on 4 vCPUs (AMD EPYC).", "r²SCAN single point (4 atoms, 4,000 k-points): 32 s on 4 vCPUs (AMD EPYC).", "Together these used 15 vCPU-minutes."]}}